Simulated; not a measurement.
{"formula": "RbCuCl3", "space_group": "C2/c", "property": "band gap and magnetic moments under pressure", "method": {"name": "r²SCAN, from cells of slightly less and more volume with the shape and atoms relaxed, at 0 K", "program": "dft", "known_error": "In our tests of r²SCAN on nine mostly stiff crystals without moments, the gap's dE/d ln V was on average 1.0 eV from the measured one and its dE/dP 7 meV per GPa, though a soft crystal's error per GPa can be many times that, and those tests say nothing of a magnet's slopes."}, "notes": ["The remaining notes are on the crystal's structure and ground state.", "A measured crystal that otherwise matches it is reported with a distortion to a lower symmetry, which the calculated one lacks.", "A real form can lie above another if it is made at high pressure or temperature. DFT can also misrank two forms, as r²SCAN puts rutile above anatase, and hcp Co above bcc.", "r²SCAN can choose the wrong magnetic order, or give one to a crystal that really has none."], "caution": "The crystal's structure or ground state is in some doubt; see the notes after the results.", "structure": {"cell": {"a": 12.109, "b": 6.925, "c": 12.366, "beta": 91.57}, "sites": [["Rb", "8f", 0.1667, 0.4758, 0.3729], ["Cu", "4a", 0, 0, 0], ["Cu", "4e", 0, 0.9505, 0.25], ["Cl", "8f", 0.0729, 0.1923, 0.1403], ["Cl", "8f", 0.0844, 0.2793, 0.6474], ["Cl", "8f", 0.1621, 0.0207, 0.9111]], "relaxed_in": "r²SCAN", "starting_structure": "a measured one from the Crystallography Open Database"}, "values": {"gap_slope_with_pressure_meV_per_GPa": -135, "gap_slope_with_log_volume_eV": 2.06, "least_direct_gap_slope_with_log_volume_eV": 1.91, "log_moment_slope_with_log_volume": 0.15, "hydrostatic_bulk_modulus_GPa": 15.3}, "ground_state": {"method": "r²SCAN", "program": "dft", "energy_above_hull_meV_per_atom": 9, "band_gap_eV": 1.04, "magnetic_order": "antiferromagnetic"}, "notes_on_the_results": {"notes": ["With 2% less and more volume (steps of 0.02 in ln V), and the shape and atoms relaxed, in the same magnetic order, the pressure changes by +0.33 and −0.29 GPa, which is a bulk modulus of 15.3 GPa. Each 1% of volume changes a by 0.29%, b by 0.31% and c by 0.41%, and the angles too.", "The r²SCAN gap changes by −41 meV when squeezed and by +42 meV when stretched, so dE/d ln V is 2.06 eV and dE/dP is −134.8 meV per GPa.", "The least direct gap changes by −38 meV when squeezed and by +39 meV when stretched, so its dE/d ln V is 1.91 eV and its dE/dP is −124.9 meV per GPa.", "The integral of the spin density's size, which is 0.22 μB per atom, changes by −0.31% when squeezed and by +0.28% when stretched, so d ln m/d ln V is 0.15.", "The remaining notes are on the crystal's structure and ground state.", "The crystal's relaxation began in space group C2 with 20 atoms in the primitive cell, and ended within 0.03 Å of the higher symmetry of space group C2/c.", "The crystal lies 9 meV per atom above another structure of this formula, one from the Materials Project in space group I4/mcm.", "Without a U, the gap in r²SCAN of a compound with moments on an open d shell can be several times too narrow."]}, "run_times": {"this_property": ["r²SCAN relaxation in a fixed cell, 11 runs (40 atoms, 48 k-points, spin-polarised): from 1.7 min (1 step) to 4.2 min (4 steps) on 16 vCPUs, summing to 32 min.", "r²SCAN single point with band energies, 3 runs (40 atoms, 48 k-points, spin-polarised): from 1.9 min (bands at 35 k-points) to 2.5 min (bands at 29 k-points) on 16 vCPUs (AMD EPYC), summing to 6.9 min.", "Together these used 10 vCPU-hours."]}}